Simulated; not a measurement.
{"material": "Pd on AlGaAs₂(110)", "family": "semiconductors under one contact", "design": {"semiconductor": "AlGaAs2", "face": "(110)", "contact": "Pd"}, "name": "Pd on AlGaAs₂(110)", "semiconductor": "AlGaAs2", "semiconductor_face": "(110)", "contact": "Pd", "contact_structure": "fcc", "contact_space_group": "Fm-3m", "spin": "none, so any magnetic order is left out", "terminating_element": null, "segregated_element": null, "method": "Periodic cells of alternating semiconductor and contact, each with two interfaces and its own orientation of the contact, which takes the strain. The learned potential PET-MAD chose each cell's endings and arrangement. Our DFT code then relaxed all but the semiconductor's middle in r²SCAN (PAW, 480 eV). A barrier joins r²SCAN's Fermi level to the bulk's HSE06 band edges through the electrostatic potential in that middle, with spin–orbit coupling in the valence edge. It and the interface energy are means of the cell's two interfaces. The interface energy is against the bulk semiconductor and the strained contact, whose strain energy is the learned potential's, at the chemical potentials given, which are in the middle of any range that is left free, and against the pure element for any added atoms. That with no reservoir has each cell at the potentials that favour it least, of those that the two crystals allow with the difference between the two mixed elements held as given. A relaxation has settled once its forces are under 0.12 eV/Å and the next step promises under 0.03 eV, or once they are under 0.35 eV/Å and two steps have gained under 0.03 eV.", "check_against_measurements": {"summary": "The calculated electron barriers were compared with 84 published values, for cleanly laid metals and a few silicides on 16 semiconductors, and their difference between two semiconductors under one contact was 0.42 eV off (root mean square), or 0.38 eV without two partly finished cases. Diamond, SiC, GaN and ZnO were then set aside, as their barriers had been 0.6 to 1.2 eV off in separate checks of changing the contact, and on the other eleven it was 0.30 eV off, against 0.58 eV for predicting none, with barriers that were 0.16 eV too low on average, and nearly 0.4 eV on ZnS, ZnTe and CdTe. The difference between two contacts on one III–V crystal was worse than predicting none, and so was that between two nitrides or other such compounds on Si or Ge. On Ge, counting a later comparison, six of the seven contacts that were calculated under 0.35 eV measure 0.49 to 0.60. The ordered alloys, InAs, GaSb, AlSb, AlP, BP, BAs, BeTe, CdSe, the polar faces of CdS, compound contacts on any of these but Si and Ge, hole barriers, interface energies and the effect of changing the face are unchecked.", "properties": {"electron barrier": {"bar": "missed, with an error in a change of 0.42 eV, against a bar of 0.40 and 1.50 for predicting no change, once two partly finished cases are counted", "least_change_taken_as_resolved": "0.45 eV"}}, "failed": {"a barrier's change between two contacts on one III–V crystal": "an error in a change of 0.22 eV, against a bar of 0.40 and 0.17 for predicting no change", "a barrier's change between two nitrides or other such compounds on Si or Ge": "an error in a change of 0.36 eV, against a bar of 0.40 and 0.26 for predicting no change"}}, "notes": ["arsenic's chemical potential is against its layers as r²SCAN relaxed them, which lie much further apart than in grey arsenic", "every interface is clean and at 0 K; the search lets the outer 3 to 4 Å of each crystal mix, which for a reactive metal can take up most or all of the contact, as that may be only 11 Å thick", "the search is short and can miss the lowest arrangement, and the barriers have no image lowering or band bending", "the k-mesh is shifted to leave out the zone's centre, so states at a band's very edge aren't sampled; a negative barrier means that the Fermi level lies in the band, and its size is rough", "VASP supplied the band edges' small steps from the k-mesh to the true extrema, and the spin–orbit shift", "the two mixed elements' chemical potentials differ as the energies of formation of AlAs and GaAs do, or as nearly as the contact allows", "AlGaAs₂ is an ordered crystal, which stands for the alloy with equal parts", "a parent compound's calculated gap is 0.2 to 0.4 eV too narrow, so this crystal's is probably narrower than the real alloy's"], "caution": "Some of these results are doubtful; see the notes after them.", "electron_barrier_eV": 1.01, "hole_barrier_eV": 0.73, "hse06_band_gap_eV": 1.74, "interface_energy_J_per_m2": -2.1, "interface_energy_with_no_reservoir_J_per_m2": -1.99, "values_are": "means over the cells", "cells_without_a_result": 0, "barrier_standard_error_eV": 0.1, "barrier_standard_error_is": "from the 0.14 eV by which such a contact's cells usually scatter", "chemical_potentials_against_the_elements_eV": {"Al": -0.79, "Ga": -0.45, "As": -0.45, "Pd": 0.0}, "cells": [{"contact_face": "(111)", "contact_strains_percent": [0.1, -6.3], "area_angstrom2": 68.3, "formula": "Al23As39Ga19Pd65", "electron_barrier_eV": 0.96, "hole_barrier_eV": 0.78, "interface_energy_J_per_m2": -2.12, "depth_of_the_deepest_atom_whose_bonding_differs_from_the_bulks_angstrom": 4.2, "k_mesh": [4, 4, 1], "largest_force_eV_per_angstrom": 0.068, "relaxation_settled": true, "thickest_mixed_layer_angstrom": 7.4, "contact_atoms": 65, "contact_atoms_over_3.6_angstrom_from_the_semiconductors": 3, "structure_from_the_learned_potential": {"lattice_angstrom": [[4.015, 5.667, 0.0], [-8.029, 5.667, 0.0], [1.517, -3.076, 39.306]], "species": ["As", "Al", "As", "Pd", "Pd", "Pd", "Pd", "Pd", "Pd", "Pd", "Al", "As", "Pd", "Pd", "Al", "Pd", "Pd", "Al", "Pd", "Pd", "Ga", "Pd", "Pd", "Pd", "Pd", "Pd", "As", "Pd", "As", "Pd", "Ga", "As", "Ga", "Ga", "Al", "Al", "Al", "As", "As", "As", "Ga", "As", "Ga", "As", "Ga", "As", "Al", "Al", "Al", "As", "As", "As", "Ga", "As", "Ga", "As", "Ga", "As", "Al", "Al", "Al", "As", "As", "As", "Ga", "As", "Ga", "As", "Ga", "As", "Al", "Al", "Al", "As", "As", "As", "Ga", "As", "Ga", "As", "Ga", "As", "As", "As", "As", "Al", "Al", "Al", "Pd", "As", "As", "Pd", "Ga", "Pd", "Pd", "Pd", "Pd", "As", "Al", "Pd", "Pd", "As", "Ga", "Pd", "Pd", "Pd", "Ga", "Pd", "Al", "Pd", "Pd", "Pd", "Al", "Pd", "Pd", "Pd", "Pd", "Pd", "Pd", "Pd", "Pd", "As", "Al", "As", "Pd", "Pd", "Pd", "Pd", "Pd", "Pd", "Pd", "Pd", "Pd", "Pd", "Pd", "Pd", "Pd", "Pd", "Pd", "Pd", "Pd", "Pd", "Pd", "Pd", "Pd", "Pd"], "cartesian_positions_angstrom": [[-1.376, 3.773, -16.551], [-0.251, 6.574, -16.911], [-6.906, 6.755, -16.084], [-2.295, 7.973, -16.501], [-5.221, 8.64, -16.436], [-4.66, 5.852, -15.987], [2.717, 7.072, -15.604], [-3.724, 3.204, -15.626], [-2.163, 5.543, -14.888], [-2.898, 10.227, -14.844], [-3.634, 7.652, -14.542], [2.437, 4.599, -14.611], [-0.222, 3.449, -14.242], [0.468, 6.131, -14.421], [-4.585, 4.887, -13.74], [-6.009, 7.199, -13.758], [-1.371, 8.155, -13.494], [-2.504, 2.55, -13.526], [3.307, 6.293, -12.968], [-4.146, 9.173, -12.667], [-1.311, 5.145, -12.588], [-3.299, 6.613, -12.115], [1.353, 4.224, -12.092], [-3.585, 3.934, -11.664], [-6.143, 5.071, -11.62], [0.155, 6.927, -11.553], [1.117, 1.807, -11.479], [-1.048, 2.913, -11.385], [-1.88, 8.313, -10.804], [-4.954, 8.083, -10.223], [-4.585, 10.704, -10.546], [1.941, 6.952, -9.87], [0.037, 4.943, -10.127], [-4.321, 5.724, -9.962], [-2.038, 2.826, -7.988], [-2.021, 8.518, -8.153], [-5.914, 8.453, -8.026], [-4.009, 4.268, -8.018], [-3.983, 9.978, -8.118], [0.026, 4.118, -7.896], [-4.015, 5.667, -6.022], [-2.007, 7.089, -6.022], [4.015, 5.667, -6.022], [-6.022, 7.089, -6.022], [0.0, 5.667, -6.022], [-2.007, 1.422, -6.022], [-2.007, 8.5, -4.015], [2.007, 2.833, -4.015], [-2.007, 2.833, -4.015], [-4.015, 4.245, -4.015], [-4.015, 9.911, -4.015], [0.0, 4.245, -4.015], [-4.015, 5.667, -2.007], [-2.007, 7.089, -2.007], [4.015, 5.667, -2.007], [-6.022, 7.089, -2.007], [0.0, 5.667, -2.007], [-2.007, 1.422, -2.007], [-2.007, 8.5, 0.0], [-6.022, 8.5, 0.0], [-2.007, 2.833, 0.0], [-4.015, 4.245, 0.0], [-4.015, 9.911, 0.0], [0.0, 4.245, 0.0], [-4.015, 5.667, 2.007], [-2.007, 7.089, 2.007], [4.015, 5.667, 2.007], [-6.022, 7.089, 2.007], [0.0, 5.667, 2.007], [-2.007, 1.422, 2.007], [-2.007, 8.5, 4.015], [-6.022, 8.5, 4.015], [-2.007, 2.833, 4.015], [-4.015, 4.245, 4.015], [-4.015, 9.911, 4.015], [0.0, 4.245, 4.015], [-4.015, 5.667, 6.022], [-2.007, 7.089, 6.022], [4.015, 5.667, 6.022], [-6.022, 7.089, 6.022], [0.0, 5.667, 6.022], [-2.007, 1.422, 6.022], [-4.034, 9.853, 7.877], [0.05, 4.13, 7.943], [-4.214, 4.352, 8.088], [-6.04, 8.262, 8.247], [-2.043, 8.274, 8.341], [-1.632, 2.212, 8.29], [-2.004, 4.435, 9.434], [-8.356, 6.007, 9.499], [0.111, 5.593, 10.071], [0.297, 8.008, 9.55], [-4.189, 6.016, 9.883], [-4.177, 8.581, 10.037], [-6.406, 7.059, 10.423], [-5.703, 4.136, 10.974], [-1.976, 7.003, 10.578], [-2.045, 2.636, 11.402], [1.684, 3.773, 11.392], [-1.005, 4.688, 12.181], [-4.21, 10.773, 11.815], [-4.818, 3.744, 13.239], [-3.581, 8.214, 12.43], [1.288, 6.126, 12.468], [-3.609, 5.609, 12.323], [0.038, 2.158, 12.655], [-5.951, 6.348, 12.952], [-1.426, 7.167, 13.419], [-0.068, 3.89, 14.541], [-7.038, 4.241, 14.282], [-2.595, 2.921, 13.752], [2.298, 3.628, 13.874], [-1.017, 0.428, 14.231], [-4.06, 7.114, 14.681], [0.632, 6.296, 15.215], [-4.439, 4.43, 15.552], [-6.849, 6.932, 15.221], [-1.278, 2.286, 16.072], [-1.913, 7.768, 16.353], [-1.95, 5.23, 15.168], [-4.945, 10.812, 16.486], [-3.539, 2.476, 16.898], [-6.618, 4.518, 16.722], [1.995, 3.022, 16.775], [-2.792, 7.939, 19.141], [-7.361, 5.024, 18.901], [2.1, 5.954, 18.822], [-0.406, 6.789, 18.703], [-5.077, 6.535, 17.379], [0.343, 1.838, 18.151], [-2.051, 2.99, 18.805], [-4.823, 3.94, 18.359], [-5.28, 8.806, 19.091], [0.026, 4.46, 17.165], [-2.609, 5.477, 17.75], [-6.417, 4.477, 21.26], [-6.807, 7.139, 20.717], [-1.193, 2.445, 21.487], [-3.911, 3.466, 20.84], [-4.516, 8.03, 21.75], [0.397, 4.073, 19.971], [-1.939, 5.212, 20.382], [-4.453, 6.03, 20.0], [2.894, 5.002, 21.189], [0.627, 6.512, 21.16], [-1.868, 7.452, 21.737]]}, "structure_relaxed_in_r2scan": {"lattice_angstrom": [[4.015, 5.667, 0.0], [-8.029, 5.667, 0.0], [1.389, -3.138, 39.296]], "species": ["As", "Al", "As", "Pd", "Pd", "Pd", "Pd", "Pd", "Pd", "Pd", "Al", "As", "Pd", "Pd", "Al", "Pd", "Pd", "Al", "Pd", "Pd", "Ga", "Pd", "Pd", "Pd", "Pd", "Pd", "As", "Pd", "As", "Pd", "Ga", "As", "Ga", "Ga", "Al", "Al", "Al", "As", "As", "As", "Ga", "As", "Ga", "As", "Ga", "As", "Al", "Al", "Al", "As", "As", "As", "Ga", "As", "Ga", "As", "Ga", "As", "Al", "Al", "Al", "As", "As", "As", "Ga", "As", "Ga", "As", "Ga", "As", "Al", "Al", "Al", "As", "As", "As", "Ga", "As", "Ga", "As", "Ga", "As", "As", "As", "As", "Al", "Al", "Al", "Pd", "As", "As", "Pd", "Ga", "Pd", "Pd", "Pd", "Pd", "As", "Al", "Pd", "Pd", "As", "Ga", "Pd", "Pd", "Pd", "Ga", "Pd", "Al", "Pd", "Pd", "Pd", "Al", "Pd", "Pd", "Pd", "Pd", "Pd", "Pd", "Pd", "Pd", "As", "Al", "As", "Pd", "Pd", "Pd", "Pd", "Pd", "Pd", "Pd", "Pd", "Pd", "Pd", "Pd", "Pd", "Pd", "Pd", "Pd", "Pd", "Pd", "Pd", "Pd", "Pd", "Pd", "Pd"], "cartesian_positions_angstrom": [[-1.403, 3.889, -16.504], [-0.217, 6.642, -16.986], [-6.951, 6.717, -16.031], [-2.29, 7.983, -16.468], [-5.228, 8.568, -16.45], [-4.674, 5.828, -16.003], [2.699, 7.17, -15.674], [-3.708, 3.208, -15.606], [-2.154, 5.61, -14.881], [-2.878, 10.215, -14.783], [-3.66, 7.643, -14.524], [2.405, 4.472, -14.588], [-0.224, 3.442, -14.204], [0.509, 6.1, -14.461], [-4.554, 4.908, -13.72], [-6.031, 7.179, -13.736], [-1.361, 8.145, -13.55], [-2.534, 2.496, -13.504], [3.284, 6.295, -13.097], [-4.199, 9.159, -12.661], [-1.321, 5.089, -12.59], [-3.205, 6.611, -12.095], [1.315, 4.219, -12.029], [-3.634, 3.916, -11.648], [-6.197, 5.049, -11.617], [0.116, 6.902, -11.564], [1.112, 1.788, -11.443], [-1.081, 2.86, -11.415], [-1.894, 8.336, -10.753], [-4.965, 8.07, -10.227], [-4.591, 10.696, -10.526], [1.912, 6.902, -9.866], [-0.032, 4.942, -10.104], [-4.326, 5.716, -9.994], [-2.044, 2.81, -8.004], [-2.005, 8.562, -8.142], [-5.909, 8.438, -8.042], [-3.991, 4.286, -8.017], [-3.983, 9.984, -8.107], [0.021, 4.09, -7.884], [-4.015, 5.667, -6.022], [-2.007, 7.089, -6.022], [4.015, 5.667, -6.022], [-6.022, 7.089, -6.022], [0.0, 5.667, -6.022], [-2.007, 1.422, -6.022], [-2.007, 8.5, -4.015], [2.007, 2.833, -4.015], [-2.007, 2.833, -4.015], [-4.015, 4.245, -4.015], [-4.015, 9.911, -4.015], [0.0, 4.245, -4.015], [-4.015, 5.667, -2.007], [-2.007, 7.089, -2.007], [4.015, 5.667, -2.007], [-6.022, 7.089, -2.007], [0.0, 5.667, -2.007], [-2.007, 1.422, -2.007], [-2.007, 8.5, 0.0], [-6.022, 8.5, 0.0], [-2.007, 2.833, 0.0], [-4.015, 4.245, 0.0], [-4.015, 9.911, 0.0], [0.0, 4.245, 0.0], [-4.015, 5.667, 2.007], [-2.007, 7.089, 2.007], [4.015, 5.667, 2.007], [-6.022, 7.089, 2.007], [0.0, 5.667, 2.007], [-2.007, 1.422, 2.007], [-2.007, 8.5, 4.015], [-6.022, 8.5, 4.015], [-2.007, 2.833, 4.015], [-4.015, 4.245, 4.015], [-4.015, 9.911, 4.015], [0.0, 4.245, 4.015], [-4.015, 5.667, 6.022], [-2.007, 7.089, 6.022], [4.015, 5.667, 6.022], [-6.022, 7.089, 6.022], [0.0, 5.667, 6.022], [-2.007, 1.422, 6.022], [-4.037, 9.806, 7.818], [0.082, 4.133, 7.968], [-4.23, 4.374, 8.114], [-6.04, 8.249, 8.26], [-2.044, 8.316, 8.338], [-1.603, 2.202, 8.295], [-2.007, 4.421, 9.462], [-8.331, 5.95, 9.46], [0.098, 5.58, 10.1], [0.312, 7.988, 9.536], [-4.174, 6.09, 9.84], [-4.193, 8.615, 10.047], [-6.411, 7.059, 10.453], [-5.66, 4.172, 10.818], [-1.971, 7.048, 10.575], [-2.009, 2.692, 11.391], [1.75, 3.768, 11.419], [-1.088, 4.78, 12.298], [-4.137, 10.814, 11.836], [-4.817, 3.808, 13.132], [-3.513, 8.309, 12.42], [1.297, 6.11, 12.392], [-3.678, 5.723, 12.259], [0.053, 2.248, 12.676], [-5.973, 6.432, 12.996], [-1.429, 7.248, 13.509], [-0.112, 3.873, 14.579], [-7.025, 4.296, 14.321], [-2.62, 2.887, 13.739], [2.284, 3.715, 13.909], [-0.967, 0.473, 14.184], [-4.103, 7.147, 14.625], [0.705, 6.204, 15.144], [-4.4, 4.376, 15.508], [-6.862, 7.053, 15.271], [-1.324, 2.291, 16.08], [-2.082, 7.85, 16.418], [-1.956, 5.264, 15.172], [-4.897, 10.857, 16.457], [-3.651, 2.35, 16.824], [-6.497, 4.802, 16.697], [2.052, 3.106, 16.893], [-2.758, 7.881, 19.213], [-7.387, 4.907, 18.872], [2.116, 5.876, 18.828], [-0.383, 6.779, 18.733], [-4.884, 6.66, 17.321], [0.395, 1.778, 18.141], [-2.079, 2.907, 18.715], [-4.802, 3.946, 18.29], [-5.281, 8.676, 19.229], [0.036, 4.464, 17.166], [-2.542, 5.431, 17.75], [-6.429, 4.368, 21.223], [-6.933, 7.029, 20.755], [-1.308, 2.455, 21.427], [-3.953, 3.356, 20.771], [-4.646, 7.905, 21.837], [0.372, 4.003, 19.927], [-1.978, 5.146, 20.373], [-4.519, 5.977, 19.997], [2.908, 4.952, 21.189], [0.599, 6.391, 21.196], [-1.939, 7.357, 21.781]]}}, {"contact_face": "(111)", "contact_strains_percent": [-0.0, -6.2], "area_angstrom2": 68.3, "formula": "Al22As42Ga21Pd66", "electron_barrier_eV": 1.06, "hole_barrier_eV": 0.67, "interface_energy_J_per_m2": -2.07, "depth_of_the_deepest_atom_whose_bonding_differs_from_the_bulks_angstrom": 6.0, "k_mesh": [4, 4, 1], "largest_force_eV_per_angstrom": 0.072, "relaxation_settled": true, "thickest_mixed_layer_angstrom": 7.7, "contact_atoms": 66, "contact_atoms_over_3.6_angstrom_from_the_semiconductors": 2, "structure_from_the_learned_potential": {"lattice_angstrom": [[4.015, 5.667, 0.0], [-8.029, 5.667, 0.0], [-1.593, -2.31, 40.681]], "species": ["As", "Al", "Al", "Al", "Pd", "Pd", "Pd", "Pd", "Pd", "Pd", "Pd", "As", "Pd", "Pd", "Pd", "Al", "Ga", "Pd", "Pd", "Pd", "Pd", "As", "Pd", "As", "Ga", "Pd", "Pd", "Pd", "As", "Pd", "As", "Pd", "Ga", "Pd", "Al", "Pd", "Al", "Al", "As", "As", "As", "Ga", "As", "Ga", "As", "Ga", "As", "Al", "Al", "Al", "As", "As", "As", "Ga", "As", "Ga", "As", "Ga", "As", "Al", "Al", "Al", "As", "As", "As", "Ga", "As", "Ga", "As", "Ga", "As", "Al", "Al", "Al", "As", "As", "As", "Ga", "As", "Ga", "As", "Ga", "As", "As", "As", "As", "Al", "Al", "Al", "Ga", "Ga", "Ga", "As", "As", "As", "Pd", "As", "As", "As", "Pd", "Pd", "Pd", "Al", "Pd", "Pd", "Ga", "As", "Pd", "Pd", "Pd", "Pd", "Al", "Pd", "Pd", "Pd", "Pd", "Al", "As", "Pd", "Pd", "Pd", "Pd", "Pd", "Pd", "Pd", "Pd", "Ga", "Ga", "As", "Pd", "Pd", "Pd", "Pd", "Pd", "Pd", "Pd", "Pd", "Pd", "Pd", "Pd", "Pd", "Pd", "Pd", "Pd", "Pd", "Pd", "Pd", "Pd", "Pd", "Pd", "Pd"], "cartesian_positions_angstrom": [[-2.907, 4.498, -16.18], [2.045, 5.268, -16.092], [-0.084, 7.144, -16.121], [-3.815, 8.696, -15.84], [-1.654, 2.147, -15.73], [-6.376, 8.467, -15.805], [-3.462, 11.51, -15.67], [-0.459, 4.662, -15.48], [-1.396, 9.369, -15.64], [-4.566, 6.292, -15.608], [-2.029, 6.877, -14.559], [0.114, 2.126, -14.06], [-4.962, 9.952, -13.927], [0.929, 6.294, -13.769], [-1.961, 3.014, -12.921], [-2.435, 10.529, -13.636], [-0.456, 8.493, -13.411], [-5.676, 7.227, -13.264], [-3.804, 5.222, -13.004], [-3.146, 8.258, -12.427], [0.75, 3.808, -12.32], [-1.196, 5.318, -12.839], [3.693, 6.29, -12.14], [-4.941, 9.658, -11.453], [1.228, 7.003, -11.252], [-1.982, 10.46, -11.169], [-0.764, 2.634, -10.22], [0.663, 9.507, -10.388], [-3.984, 6.261, -10.748], [-6.049, 7.66, -10.552], [-1.522, 7.898, -10.484], [-0.657, 5.487, -10.456], [0.301, 0.39, -9.618], [1.811, 6.155, -9.05], [-1.91, 2.79, -8.099], [-5.212, 6.058, -8.59], [-6.038, 8.488, -8.179], [-2.026, 8.445, -8.07], [-4.01, 9.904, -7.972], [0.062, 4.396, -8.188], [-3.967, 4.032, -7.875], [-4.015, 5.667, -6.022], [-2.007, 7.089, -6.022], [4.015, 5.667, -6.022], [-6.022, 7.089, -6.022], [0.0, 5.667, -6.022], [-2.007, 1.422, -6.022], [-2.007, 8.5, -4.015], [2.007, 2.833, -4.015], [-2.007, 2.833, -4.015], [-4.015, 4.245, -4.015], [-4.015, 9.911, -4.015], [0.0, 4.245, -4.015], [-4.015, 5.667, -2.007], [-2.007, 7.089, -2.007], [4.015, 5.667, -2.007], [-6.022, 7.089, -2.007], [0.0, 5.667, -2.007], [-2.007, 1.422, -2.007], [-2.007, 8.5, 0.0], [-6.022, 8.5, 0.0], [-2.007, 2.833, 0.0], [-4.015, 4.245, 0.0], [-4.015, 9.911, 0.0], [0.0, 4.245, 0.0], [-4.015, 5.667, 2.007], [-2.007, 7.089, 2.007], [4.015, 5.667, 2.007], [-6.022, 7.089, 2.007], [0.0, 5.667, 2.007], [-2.007, 1.422, 2.007], [-2.007, 8.5, 4.015], [-6.022, 8.5, 4.015], [-2.007, 2.833, 4.015], [-4.015, 4.245, 4.015], [-4.015, 9.911, 4.015], [0.0, 4.245, 4.015], [-4.015, 5.667, 6.022], [-2.007, 7.089, 6.022], [4.015, 5.667, 6.022], [-6.022, 7.089, 6.022], [0.0, 5.667, 6.022], [-2.007, 1.422, 6.022], [-4.011, 4.199, 7.981], [-0.006, 4.236, 8.025], [-4.02, 9.926, 8.058], [-6.019, 8.489, 8.051], [-2.004, 2.806, 8.065], [-2.021, 8.49, 8.042], [-0.026, 5.779, 9.956], [-3.986, 5.618, 9.956], [-4.082, 11.435, 10.027], [-6.004, 7.037, 10.076], [-2.051, 7.135, 10.094], [1.968, 7.203, 10.21], [1.928, 3.864, 10.621], [-4.11, 4.076, 11.908], [-0.157, 4.301, 11.993], [-4.064, 9.977, 12.185], [-4.861, 7.615, 12.304], [-2.139, 2.76, 12.383], [-2.092, 8.361, 12.194], [0.482, 6.599, 13.388], [1.833, 4.192, 13.518], [-5.349, 5.172, 13.688], [-3.13, 6.419, 13.597], [-6.759, 7.302, 13.817], [2.978, 6.618, 14.185], [-1.269, 4.767, 14.139], [-3.607, 9.081, 14.47], [-1.381, 7.403, 15.031], [-2.128, 2.783, 15.479], [0.496, 2.971, 15.702], [0.716, 5.937, 15.815], [-6.96, 5.917, 15.86], [-3.388, 5.324, 15.849], [2.787, 4.594, 15.924], [-1.482, 9.616, 15.904], [-4.859, 7.824, 16.689], [-3.601, 2.982, 17.48], [-1.177, 4.321, 17.411], [-1.268, 1.27, 17.453], [-2.266, 8.02, 17.749], [-5.292, 5.251, 17.97], [1.503, 4.193, 17.998], [-3.884, 10.185, 17.998], [-6.929, 7.328, 18.13], [0.189, 6.343, 18.25], [-2.94, 5.754, 18.299], [-3.91, 4.555, 20.235], [-0.644, 7.7, 20.165], [-1.331, 5.088, 20.129], [-5.728, 6.646, 20.27], [-2.451, 9.738, 20.273], [-3.209, 7.204, 20.256], [0.446, 3.033, 20.203], [-0.266, 0.463, 20.162], [-5.019, 9.202, 20.283], [-2.085, 2.51, 19.942], [1.236, 5.617, 20.361], [-5.35, 5.126, 22.658], [-2.083, 8.248, 22.593], [-2.838, 5.66, 22.587], [-7.163, 7.181, 22.541], [-3.886, 10.271, 22.617], [-4.622, 7.706, 22.719], [-0.968, 3.557, 22.537], [2.319, 6.661, 22.672], [1.594, 4.106, 22.632], [-3.482, 3.076, 22.521], [-0.285, 6.172, 22.573]]}, "structure_relaxed_in_r2scan": {"lattice_angstrom": [[4.015, 5.667, 0.0], [-8.029, 5.667, 0.0], [-1.584, -2.312, 40.69]], "species": ["As", "Al", "Al", "Al", "Pd", "Pd", "Pd", "Pd", "Pd", "Pd", "Pd", "As", "Pd", "Pd", "Pd", "Al", "Ga", "Pd", "Pd", "Pd", "Pd", "As", "Pd", "As", "Ga", "Pd", "Pd", "Pd", "As", "Pd", "As", "Pd", "Ga", "Pd", "Al", "Pd", "Al", "Al", "As", "As", "As", "Ga", "As", "Ga", "As", "Ga", "As", "Al", "Al", "Al", "As", "As", "As", "Ga", "As", "Ga", "As", "Ga", "As", "Al", "Al", "Al", "As", "As", "As", "Ga", "As", "Ga", "As", "Ga", "As", "Al", "Al", "Al", "As", "As", "As", "Ga", "As", "Ga", "As", "Ga", "As", "As", "As", "As", "Al", "Al", "Al", "Ga", "Ga", "Ga", "As", "As", "As", "Pd", "As", "As", "As", "Pd", "Pd", "Pd", "Al", "Pd", "Pd", "Ga", "As", "Pd", "Pd", "Pd", "Pd", "Al", "Pd", "Pd", "Pd", "Pd", "Al", "As", "Pd", "Pd", "Pd", "Pd", "Pd", "Pd", "Pd", "Pd", "Ga", "Ga", "As", "Pd", "Pd", "Pd", "Pd", "Pd", "Pd", "Pd", "Pd", "Pd", "Pd", "Pd", "Pd", "Pd", "Pd", "Pd", "Pd", "Pd", "Pd", "Pd", "Pd", "Pd", "Pd"], "cartesian_positions_angstrom": [[-2.924, 4.523, -16.233], [2.048, 5.287, -16.061], [-0.09, 7.177, -16.128], [-3.853, 8.744, -15.925], [-1.623, 2.18, -15.749], [-6.451, 8.478, -15.806], [-3.428, 11.484, -15.679], [-0.506, 4.754, -15.524], [-1.4, 9.41, -15.687], [-4.546, 6.333, -15.669], [-2.058, 7.008, -14.496], [0.079, 2.09, -14.034], [-4.954, 9.904, -13.929], [0.929, 6.311, -13.785], [-1.964, 3.015, -12.896], [-2.464, 10.452, -13.63], [-0.376, 8.53, -13.48], [-5.704, 7.19, -13.314], [-3.826, 5.239, -13.067], [-3.232, 8.218, -12.256], [0.73, 3.828, -12.373], [-1.243, 5.338, -12.854], [3.712, 6.25, -12.142], [-5.049, 9.695, -11.398], [1.234, 6.993, -11.257], [-1.966, 10.437, -11.193], [-0.761, 2.633, -10.228], [0.648, 9.517, -10.405], [-3.997, 6.245, -10.769], [-6.076, 7.638, -10.579], [-1.465, 7.917, -10.42], [-0.64, 5.486, -10.465], [0.296, 0.34, -9.637], [1.828, 6.178, -9.047], [-1.882, 2.808, -8.096], [-5.206, 6.056, -8.609], [-6.032, 8.482, -8.21], [-1.997, 8.463, -8.043], [-4.001, 9.888, -7.952], [0.09, 4.406, -8.192], [-3.935, 4.041, -7.867], [-4.015, 5.667, -6.022], [-2.007, 7.089, -6.022], [4.015, 5.667, -6.022], [-6.022, 7.089, -6.022], [0.0, 5.667, -6.022], [-2.007, 1.422, -6.022], [-2.007, 8.5, -4.015], [2.007, 2.833, -4.015], [-2.007, 2.833, -4.015], [-4.015, 4.245, -4.015], [-4.015, 9.911, -4.015], [0.0, 4.245, -4.015], [-4.015, 5.667, -2.007], [-2.007, 7.089, -2.007], [4.015, 5.667, -2.007], [-6.022, 7.089, -2.007], [0.0, 5.667, -2.007], [-2.007, 1.422, -2.007], [-2.007, 8.5, 0.0], [-6.022, 8.5, 0.0], [-2.007, 2.833, 0.0], [-4.015, 4.245, 0.0], [-4.015, 9.911, 0.0], [0.0, 4.245, 0.0], [-4.015, 5.667, 2.007], [-2.007, 7.089, 2.007], [4.015, 5.667, 2.007], [-6.022, 7.089, 2.007], [0.0, 5.667, 2.007], [-2.007, 1.422, 2.007], [-2.007, 8.5, 4.015], [-6.022, 8.5, 4.015], [-2.007, 2.833, 4.015], [-4.015, 4.245, 4.015], [-4.015, 9.911, 4.015], [0.0, 4.245, 4.015], [-4.015, 5.667, 6.022], [-2.007, 7.089, 6.022], [4.015, 5.667, 6.022], [-6.022, 7.089, 6.022], [0.0, 5.667, 6.022], [-2.007, 1.422, 6.022], [-3.996, 4.191, 7.966], [0.004, 4.248, 8.025], [-4.002, 9.926, 8.041], [-6.003, 8.495, 8.052], [-1.988, 2.809, 8.061], [-2.009, 8.491, 8.044], [0.002, 5.793, 9.967], [-3.957, 5.594, 9.959], [-4.062, 11.407, 10.042], [-5.972, 6.997, 10.031], [-2.036, 7.125, 10.079], [1.994, 7.195, 10.186], [1.883, 3.831, 10.595], [-4.107, 4.061, 11.92], [-0.16, 4.316, 12.002], [-4.139, 9.978, 12.175], [-4.898, 7.603, 12.318], [-2.13, 2.723, 12.381], [-2.126, 8.408, 12.172], [0.474, 6.596, 13.385], [1.818, 4.213, 13.547], [-5.344, 5.151, 13.698], [-3.159, 6.456, 13.611], [-6.796, 7.269, 13.805], [2.951, 6.602, 14.242], [-1.314, 4.765, 14.122], [-3.619, 9.101, 14.485], [-1.395, 7.381, 15.031], [-2.164, 2.794, 15.45], [0.477, 2.964, 15.704], [0.68, 5.894, 15.82], [-6.962, 5.909, 15.865], [-3.37, 5.315, 15.862], [2.774, 4.585, 15.96], [-1.502, 9.596, 15.91], [-4.887, 7.81, 16.703], [-3.619, 2.946, 17.441], [-1.199, 4.303, 17.396], [-1.27, 1.271, 17.4], [-2.296, 8.046, 17.753], [-5.292, 5.225, 17.992], [1.477, 4.175, 18.021], [-3.908, 10.188, 18.02], [-6.948, 7.292, 18.172], [0.181, 6.33, 18.267], [-2.944, 5.767, 18.311], [-3.906, 4.564, 20.243], [-0.637, 7.715, 20.148], [-1.333, 5.086, 20.121], [-5.717, 6.662, 20.29], [-2.45, 9.755, 20.282], [-3.194, 7.216, 20.252], [0.44, 3.038, 20.247], [-0.26, 0.478, 20.163], [-5.019, 9.217, 20.298], [-2.086, 2.503, 19.854], [1.24, 5.624, 20.376], [-5.341, 5.131, 22.644], [-2.074, 8.256, 22.561], [-2.83, 5.669, 22.579], [-7.147, 7.195, 22.589], [-3.885, 10.3, 22.62], [-4.606, 7.724, 22.7], [-0.961, 3.576, 22.57], [2.332, 6.696, 22.632], [1.606, 4.124, 22.659], [-3.469, 3.084, 22.483], [-0.27, 6.181, 22.577]]}}], "notes_on_the_results": {"notes": ["in all of its cells the two crystals have mixed, so the interface isn't abrupt: the barrier there is that of the mixed layer found, and not of the contact's own crystal and face, and the interface energy includes the heat of that reaction, as far as this thin cell and short search let it go", "the search could add or remove atoms at the chemical potentials given, as if from a reservoir, and the interface energy includes what that gained; had the two crystals been their only source, with pure elements left over or the alloy's proportions shifted, the same cells would give −1.99 J/m², or less if those elements reacted in turn", "in cell 1 the thin contact has sheared, changed its structure or lost its order, as most atoms in its middle have left its crystal's sites, and the interface energy includes what that gained"]}, "run_times": ["structure search with the learned potential PET-MAD, 8 runs (92 to 205 atoms): 526 to 866 s each on 16 vCPUs (AMD EPYC, Intel Xeon).", "r²SCAN relaxation in our DFT code, 2 runs (146 to 151 atoms): 241 to 327 s each on 16 vCPUs (AMD EPYC).", "r²SCAN single point in our DFT code (146 atoms): 2,076 s on 16 vCPUs (AMD EPYC).", "r²SCAN single point in our DFT code (151 atoms): 267 s on 60 vCPUs (AMD EPYC)."]}